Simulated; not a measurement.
{"formula": "LaYO2", "space_group": "R-3m", "property": "band gap", "method": {"name": "HSE06, without phonons or spin–orbit coupling", "program": "dft", "known_error": "In our tests HSE06 closed several narrow gaps, of up to 0.3 eV, and an optical one of 0.75 eV. A zero can also be false where the real crystal has a lower symmetry."}, "notes": ["The calculation keeps the crystal's symmetry, so it could miss a gap that needs orbitals or charges to order, or atoms to pair."], "caution": "The crystal's structure or ground state is in some doubt; see the notes after the results.", "values": {"band_gap_eV": 0.0}, "structure": {"cell": {"a": 3.857, "c": 19.501}, "sites": [["La", "3a", 0, 0, 0], ["Y", "3b", 0, 0, 0.5], ["O", "6c", 0, 0, 0.3886]], "relaxed_in": "r²SCAN", "starting_structure": "a calculated one from the Alexandria database"}, "ground_state": {"method": "r²SCAN", "program": "dft", "energy_above_hull_meV_per_atom": 120, "band_gap_eV": 0.0, "magnetic_order": "none"}, "notes_on_the_results": {"notes": ["The valence and conduction bands overlap, by at least 0.12 eV.", "The remaining notes are on the crystal's structure and ground state.", "The ground state's bands, in r²SCAN, touch or overlap only slightly, and that functional can close a real gap."]}, "run_times": {"this_property": ["HSE06 single point with band energies (4 atoms, 196 k-points, bands at 6 k-points): 32 s on 16 vCPUs (AMD EPYC)."]}}